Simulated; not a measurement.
{"formula": "WF6", "space_group": "Pnma", "property": "electric field gradients and quadrupole couplings", "method": {"name": "r²SCAN+rVV10", "program": "dft", "known_error": "In our tests on 74 crystals, 83 quadrupole couplings of various elements lay typically 10% from the measured ones, and within 25% four times in five, though small ones can be far off."}, "notes": ["The gradients are for atoms at rest. Vzz is the tensor's principal value of largest size. A site's number counts its element's sites in the structure's order.", "Spin–orbit coupling is left out, which can move the gradients at and beside W. In our tests it moved some heavy elements' by next to nothing, and Bi's in Bi₂Se₃ by over half.", "We haven't compared a gradient at W with measurement, so the known error doesn't cover it.", "The remaining notes are on the crystal's structure and ground state.", "In a crystal of molecules, the gap in r²SCAN+rVV10 was typically 35 to 45% narrower than by G₀W₀ in our tests.", "With spin–orbit coupling a gap in r²SCAN+rVV10 is usually too narrow, so it needn't be nearer the real one than the gap without."], "structure": {"cell": {"a": 9.209, "b": 8.42, "c": 4.88}, "sites": [["W", "4c", 0.127, 0.25, 0.0842], ["F", "4c", 0.0096, 0.25, 0.7797], ["F", "4c", 0.2439, 0.25, 0.3903], ["F", "8d", 0.0125, 0.096, 0.2414], ["F", "8d", 0.2413, 0.0956, 0.9289]], "relaxed_in": "r²SCAN+rVV10", "starting_structure": "a measured one from the Crystallography Open Database"}, "values": {"sites": {"W": {"Vzz_1e21_V_per_m2": 0.84, "asymmetry": 0.28}, "F1": {"Vzz_1e21_V_per_m2": 4.76, "asymmetry": 0.04, "Vzz_axis": "towards a neighbouring W"}, "F2": {"Vzz_1e21_V_per_m2": 4.85, "asymmetry": 0.08, "Vzz_axis": "towards a neighbouring W"}, "F3": {"Vzz_1e21_V_per_m2": 4.67, "asymmetry": 0.03, "Vzz_axis": "towards a neighbouring W"}, "F4": {"Vzz_1e21_V_per_m2": 4.67, "asymmetry": 0.03, "Vzz_axis": "towards a neighbouring W"}}}, "ground_state": {"method": "r²SCAN+rVV10", "program": "dft", "energy_above_hull_meV_per_atom": 0, "magnetic_order": "none"}, "notes_on_the_results": {"notes": ["By Löwdin's projections, F1's p orbital along the axis of Vzz holds 1.78 electrons, and the two across it 1.83 each on average; F2's p orbital along the axis of Vzz holds 1.78 electrons, and the two across it 1.84 each on average; F3's p orbital along the axis of Vzz holds 1.78 electrons, and the two across it 1.83 each on average. These counts move charge from anions to cations, so they compare only between sites with like neighbours, and to about 0.03 electron. In our tests an imbalance of under 0.2 electron followed the gradient poorly.", "The remaining notes are on the crystal's structure and ground state.", "Its volume ends 6% smaller than in the measured structure from which it began. The calculation leaves out thermal and zero-point expansion."]}, "run_times": {"this_property": ["r²SCAN+rVV10 single point with electric field gradients (28 atoms, 108 k-points): 9 s on 16 vCPUs (AMD EPYC).", "r²SCAN+rVV10 single point (28 atoms, 108 k-points): 13 s on 16 vCPUs (AMD EPYC).", "Together these used 5.9 vCPU-minutes."]}}